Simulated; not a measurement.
{"formula": "La", "space_group": "P6_3/mmc", "property": "barrier to an atom's migration", "of": {"atom": "La", "mechanism": "interstitial", "path": "the easiest"}, "method": {"name": "a search for hops in the learned potential PET-MAD, which gave no path to be calculated in r²SCAN", "program": "UPET 0.3.1 and ASE 3.30", "known_error": "For self-interstitials in our tests, plain r²SCAN was within 0.06 eV of the measured barrier in four pure metals, and 0.8 eV above it in platinum."}, "notes": ["Within one search, any second potential only recalculates the energies, with no atom moved, and its figures aren't given here."], "structure": {"cell": {"a": 3.782, "c": 12.036}, "sites": [["La", "2a", 0, 0, 0], ["La", "2c", "1/3", "2/3", 0.25]], "relaxed_in": "r²SCAN", "starting_structure": "a measured one from the Crystallography Open Database"}, "values": {"barrier_eV": null}, "ground_state": {"method": "r²SCAN", "program": "dft", "energy_above_hull_meV_per_atom": 0, "magnetic_order": "none"}, "notes_on_the_results": {"notes": ["No barrier is given, since the perfect crystal is unstable in the learned potential PET-MAD: relaxed from small random shifts, its atoms end up to 0.3 Å from their sites, and its energy falls by 23 meV per atom, which is too far for the search to follow hops between those sites. That rests on structures that the potential relaxed and DFT didn't."]}, "run_times": {"this_property": ["The learned potential PET-MAD, relaxations and nudged elastic bands for an interstitial's hops, unfinished (49 atoms): 20 s on 16 vCPUs (Intel Xeon)."]}}